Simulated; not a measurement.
{"formula": "Ca3ScTa3N8", "space_group": "R-3m", "property": "electronic permittivity and Born charges", "method": {"name": "HSE06 perturbation theory, with the ions held, on the structure from r²SCAN", "program": "dft", "known_error": "In our tests of HSE06 on 19 crystals without moments, the electronic permittivity was typically 2% from the measured one, and at worst 35% too low."}, "notes": ["The values leave out spin–orbit coupling."], "caution": "Some of these results are doubtful; see the notes after them.", "values": {"electronic_permittivity": null, "refractive_index": null, "principal_refractive_indices": null, "birefringence": null, "reflectance_below_the_gap": null, "electronic_polarisability_Å3_per_formula_unit": null, "electronic_permittivity_tensor": null, "born_charges_e": null}, "structure": {"cell": {"a": 6.303, "c": 16.726}, "sites": [["Ca", "9d", 0.5, 0, 0.5], ["Sc", "3a", 0, 0, 0], ["Ta", "9e", 0.5, 0, 0], ["N", "6c", 0, 0, 0.2623], ["N", "18h", 0.1609, 0.8391, 0.6007]], "relaxed_in": "r²SCAN", "starting_structure": "a calculated one from the Alexandria database"}, "ground_state": {"method": "r²SCAN", "program": "dft", "energy_above_hull_meV_per_atom": 83, "magnetic_order": "none"}, "notes_on_the_results": {"notes": ["The numbers that follow are only as calculated, and are too unsure to count as results. The response to a field didn't converge with the k-points of our usual mesh, and no finer one was run.", "Electronic permittivity ε∞, with the ions held: 8.90 in the plane of a and b and 5.90 along c, with a mean of 7.90. Well below the gap and above the vibrations, the mean gives a refractive index of 2.811, and the birefringence is 0.554, with the lower index for a field along c.", "Born charges in e, as means over directions: Ca +2.84 (principal values +2.11, +2.47 and +3.93), Sc +3.14 (principal values +1.32, +4.06 and +4.06), Ta +6.91 (principal values +3.28, +8.45 and +9.01), N1 −4.08 (principal values −4.42, −4.42 and −3.39), N2 −4.04 (principal values −5.72, −4.06 and −2.33).", "Where the gap without exact exchange is narrow or closed, as it is here, HSE06's electronic permittivity can be far off.", "The structure's stability wasn't tested in HSE06. In r²SCAN a vibration at Γ is imaginary, at 137i cm⁻¹.", "The remaining notes are on the crystal's structure and ground state.", "In r²SCAN, a gap as narrow as this crystal's is often half the real one, or less."]}, "run_times": {"this_property": ["HSE06 single point (15 atoms, 50 k-points): 19 s on 16 vCPUs (Intel Xeon).", "HSE06 DFPT permittivity and Born charges with their ground state (15 atoms, 50 k-points): 4.6 min on 16 vCPUs (AMD EPYC).", "Together these used 79 vCPU-minutes."]}}